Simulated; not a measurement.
{"formula": "Y2Co", "space_group": "C2/m", "property": "plasma frequency and Fermi velocity", "method": {"name": "r²SCAN", "program": "The DFT code and BoltzTraP2 26.3.1", "known_error": "In our tests on 28 metals, its plasma frequencies missed the measured ones by 13% in the median and were mostly too high, most of all in the magnets Fe and FeSn, at 1.7 and 2.6 times the measured."}, "notes": ["BoltzTraP2 interpolated the bands from 1527 irreducible k-points. The sums over the Fermi surface are at 300 K, without spin–orbit coupling. The plasma frequency is Drude's, unscreened. All electrons are taken to have one mean free path λ, which isn't calculated. Correlations that make electrons heavier are left out.", "These are the figures of the magnetic order that is given, and can change much with that order.", "The remaining notes are on the crystal's structure and ground state.", "r²SCAN puts the magnetic metals Cr, Fe and Co too low in energy beside many of their compounds, so one that has been made can seem unstable, most of all where that element is among its competing phases.", "r²SCAN can give a metal moments that are too large, or that the real one lacks, and can choose the wrong order."], "caution": "The crystal's structure or ground state is in some doubt; see the notes after the results.", "values": {"plasma_frequency_eV": 1.69, "rms_fermi_velocity_1e5_m_per_s": 2.17, "resistivity_times_mean_free_path_1e-16_ohm_m2": 39.3, "lowest_plasma_frequency_eV": 1.37, "highest_plasma_frequency_eV": 1.91, "resistivity_times_mean_free_path_along_best_axis_1e-16_ohm_m2": 31.8, "resistivity_times_mean_free_path_along_worst_axis_1e-16_ohm_m2": 59.7}, "structure": {"cell": {"a": 12.48, "b": 3.602, "c": 8.14, "beta": 124.93}, "sites": [["Y", "4i", 0.0846, 0, 0.3954], ["Y", "4i", 0.3326, 0, 0.9234], ["Co", "4i", 0.3782, 0, 0.3067]], "relaxed_in": "r²SCAN", "starting_structure": "a calculated one from the Alexandria database"}, "ground_state": {"method": "r²SCAN", "program": "dft", "energy_above_hull_meV_per_atom": 26, "magnetic_order": "antiferromagnetic"}, "notes_on_the_results": {"notes": ["The plasma frequency is 1.91 eV along b, 1.76 at 15° from the normal to the bc plane and 1.37 at 15° from c, with a root mean square of 1.69. On their own k-mesh, these sums have 0.58 states per eV and atom at the Fermi level.", "The resistivity times λ is 31.8 × 10⁻¹⁶ Ω m² along b, 35.6 at 16° from the normal to the bc plane and 59.7 at 16° from c, with a harmonic mean of 39.3.", "The remaining notes are on the crystal's structure and ground state.", "Learned potentials relaxed some other structures of this formula and put them higher, and DFT didn't calculate them, so one may still be lower."]}, "run_times": {"this_property": ["r²SCAN single point with band energies, 9 runs (12 atoms, 324 k-points, spin-polarised): from 61 s (bands at 88 k-points) to 2.0 min (bands at 509 k-points) on 16 vCPUs (AMD EPYC), summing to 13 min.", "BoltzTraP2, band interpolation and Boltzmann transport, 4 runs (12 atoms): from 3 s (14 bands, 88 irreducible k-points) to 11 s (16 bands, 1,527 irreducible k-points) on 4 vCPUs (Intel Xeon), summing to 22 s.", "Together these used 3.6 vCPU-hours."]}}